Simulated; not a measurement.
{"formula": "BaCuAs2O7", "space_group": "P2_1/c", "property": "band gap", "method": {"name": "HSE06, without phonons or spin–orbit coupling", "program": "dft", "known_error": "In our tests on nine magnetic oxides of copper, HSE06's gap was always wider than the measured one, by 1.4 eV on average."}, "notes": ["Excitations within a partly filled d shell can absorb light far below this gap.", "Coordinates of k are in the reciprocal axes of the conventional cell.", "The remaining notes are on the crystal's structure and ground state.", "r²SCAN can choose the wrong magnetic order, or give one to a crystal that really has none."], "values": {"band_gap_eV": 4.34, "gap_type": "indirect", "valence_top_at": "zone-boundary point k = (0, 0.5, 0)", "conduction_bottom_at": "zone-boundary point k = (0.5, 0, 0)", "least_direct_gap_eV": 4.38, "least_direct_gap_at": "zone-boundary point k = (0.5, 0.5, 0)", "sizes_of_the_largest_moments_within_atomic_spheres_μB": {"Cu": 0.77}}, "structure": {"cell": {"a": 5.821, "b": 8.441, "c": 14.154, "beta": 112.73}, "sites": [["Ba", "4e", -0.0012, 0.1509, 0.2132], ["Cu", "4e", 0.3388, 0.6402, 0.6208], ["As", "4e", 0.336, 0.1821, 0.0064], ["As", "4e", 0.4036, 0.0336, 0.6557], ["O", "4e", 0.1012, 0.1587, 0.8948], ["O", "4e", 0.1609, 0.0585, 0.6874], ["O", "4e", 0.3041, 0.0909, 0.1074], ["O", "4e", 0.3308, 0.1136, 0.5336], ["O", "4e", 0.3365, 0.6249, 0.7621], ["O", "4e", 0.3713, 0.649, 0.488], ["O", "4e", 0.4911, 0.6538, 0.1498]], "relaxed_in": "r²SCAN", "starting_structure": "a calculated one from the Materials Project"}, "ground_state": {"method": "r²SCAN", "program": "dft", "energy_above_hull_meV_per_atom": 0, "band_gap_eV": 1.94, "magnetic_order": "antiferromagnetic"}, "run_times": {"this_property": ["HSE06 single point with band energies (44 atoms, 18 k-points, bands at 6 k-points, spin-polarised): 3.2 min on 32 vCPUs (AMD EPYC)."]}}